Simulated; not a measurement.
{"formula": "ScPd6Au", "space_group": "P4/mmm", "property": "Mössbauer parameters", "of": {"nucleus": "197Au"}, "method": {"name": "r²SCAN", "program": "dft", "known_error": "Those of linear gold(I) were 11 to 38% too small, and those of square-planar gold(III) up to 1.9 mm/s off, most of all where the measured one is near zero."}, "notes": ["Spin–orbit coupling is left out, which can move the gradients at and beside Au. In our tests it moved some heavy elements' by next to nothing, and Bi's in Bi₂Se₃ by over half."], "values": {"sites": {"Au": {"isomer_shift_mm_per_s": null, "quadrupole_splitting_mm_per_s": -0.02, "Vzz_1e21_V_per_m2": -0.21, "asymmetry": 0, "Vzz_axis": "along c"}}}, "structure": {"cell": {"a": 5.554, "c": 4.052}, "sites": [["Sc", "1a", 0, 0, 0], ["Pd", "2f", 0, 0.5, 0], ["Pd", "4k", 0.2487, 0.2487, 0.5], ["Au", "1c", 0.5, 0.5, 0]], "relaxed_in": "r²SCAN", "starting_structure": "a calculated one from the Alexandria database"}, "ground_state": {"method": "r²SCAN", "program": "dft", "energy_above_hull_meV_per_atom": 18, "magnetic_order": "none"}, "notes_on_the_results": {"notes": ["The parameters are for atoms at rest. Velocities are for the γ ray of 77.3 keV. The splitting has the sign of eQVzz, for the ground level's tabulated quadrupole moment Q of +547 mb (Stone, IAEA, INDC(NDS)-0833, 2021).", "At Au the isomer shift comes out as +1.59 mm/s.", "By Löwdin's projections in the DFT code, Au's d orbitals hold 9.70 electrons, and dxy + dx²−y² − (dxz + dyz)/2 − dz² is −0.05, with z along the axis of Vzz. These counts move charge from anions to cations, so they compare only between sites with like neighbours, and to about 0.03 electron. A positive imbalance makes Vzz more positive, but uneven p orbitals, which aren't counted, often outweigh it.", "The isomer shift is against a source in Pt, from the density at the nucleus by a straight line that is fitted to the measured shifts of 12 sites. It misses those by nearly a fifth of their range, so the shift isn't given as a value."]}, "run_times": {"this_property": ["r²SCAN single point with electric field gradients (8 atoms, 3,146 k-points): 68 s on 4 vCPUs (Intel Xeon).", "r²SCAN single point with electric field gradients on a coarser k-mesh as a check (8 atoms, 1,408 k-points): 20 s on 4 vCPUs (Intel Xeon).", "r²SCAN single point (8 atoms, 686 k-points): 26 s on 4 vCPUs (AMD EPYC).", "Together these used 7.6 vCPU-minutes."]}}